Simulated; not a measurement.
{"formula": "Sr2Pd2As", "space_group": "C2/m", "property": "electric field gradients and quadrupole couplings", "method": {"name": "r²SCAN+rVV10", "program": "dft", "known_error": "In our tests on 74 crystals, 83 quadrupole couplings of various elements lay typically 10% from the measured ones, and within 25% four times in five, though small ones can be far off."}, "notes": ["The gradients are for atoms at rest. Vzz is the tensor's principal value of largest size. A coupling is the size of eQVzz/h, for the isotope's tabulated quadrupole moment Q (Stone, IAEA, INDC(NDS)-0833, 2021). A site's number counts its element's sites in the structure's order."], "caution": "Some of these results are doubtful; see the notes after them.", "structure": {"cell": {"a": 11.064, "b": 4.396, "c": 11.387, "beta": 113.6}, "sites": [["Sr", "4i", 0.0971, 0, 0.3935], ["Sr", "4i", 0.3012, 0, 0.865], ["Pd", "4i", 0.0372, 0, 0.903], ["Pd", "4i", 0.3944, 0, 0.3837], ["As", "4i", 0.4305, 0, 0.1784]], "relaxed_in": "r²SCAN+rVV10", "starting_structure": "a calculated one from the Alexandria database"}, "values": {"sites": {"Sr1": {"Vzz_1e21_V_per_m2": 3.47, "asymmetry": 0.26, "isotope": "87Sr", "quadrupole_coupling_size_MHz": 25.6, "highest_NQR_line_MHz": 4.24}, "Sr2": {"Vzz_1e21_V_per_m2": -4.77, "asymmetry": 0.43, "isotope": "87Sr", "quadrupole_coupling_size_MHz": 35.2, "highest_NQR_line_MHz": 5.78}, "Pd1": {"Vzz_1e21_V_per_m2": null}, "Pd2": {"Vzz_1e21_V_per_m2": null}, "As": {"Vzz_1e21_V_per_m2": -9.48, "asymmetry": 0.6, "Vzz_axis": "at 88° to its shortest bond (to Pd)", "isotope": "75As", "quadrupole_coupling_size_MHz": 71.3, "highest_NQR_line_MHz": 37.7}}}, "ground_state": {"method": "r²SCAN+rVV10", "program": "dft", "energy_above_hull_meV_per_atom": 146, "magnetic_order": "none"}, "notes_on_the_results": {"notes": ["In 10²¹ V/m², Vzz comes out as −10.7 (asymmetry 0.75) at Pd1 and −10.5 (asymmetry 0.66) at Pd2. That isn't given as a value, since it's what is left of large parts that cancel, on which our codes have disagreed.", "By Löwdin's projections, As's p orbital along the axis of Vzz holds 1.40 electrons, and the two across it 1.21 each on average. These counts move charge from anions to cations, so they compare only between sites with like neighbours, and to about 0.03 electron. In our tests an imbalance of under 0.2 electron followed the gradient poorly.", "At Sr1 and Sr2, a coarser mesh of k-points may change the gradient by up to a quarter, or by 0.04 × 10²¹ V/m² where it is small."]}, "run_times": {"this_property": ["r²SCAN+rVV10 single point with electric field gradients, 2 runs (10 atoms): 27 s (864 k-points) and 99 s (1,800 k-points) on 16 vCPUs (Intel Xeon).", "r²SCAN+rVV10 single point (10 atoms, 400 k-points): 13 s on 16 vCPUs (AMD EPYC).", "Together these used 37 vCPU-minutes."]}}